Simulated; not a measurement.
{"formula": "CaMgNi3B", "space_group": "P6/mmm", "property": "optical response and colour of a metal", "method": {"name": "r²SCAN", "program": "dft", "known_error": "In our tests on 21 metals, its reflectance near 633 nm missed the measured one by 4 percentage points in the median, but by 19 to 28 in copper, TiN and AuAl₂, and in an earlier test by 38 in VN."}, "notes": ["The spectrum is that of independent particles, without local fields or spin–orbit coupling. The free electrons' damping isn't calculated, but taken as 0.1 eV. The transitions between bands are smeared by 0.1 eV, and their lifetimes, which would smooth peaks and dips, are left out.", "A reflectance is a flat surface's at normal incidence, and the colour is that of its mirror reflection in daylight. They and ε are means over polarisations. The film is free-standing and has that mean ε, and the sunlight is AM1.5G. The sphere is far smaller than the wavelength, and a value for a range is a mean over photon energy.", "The lowest plasmon is taken as the first energy at which ε₁ rises through zero with an ε₂ under 2, or under 5 if that zero is sharp. The strongest peak of energy loss can lie far higher. Over 8 eV ε₁ often grazes zero, so the plasmon can be many eV wide, and another zero could have counted. Its energy hasn't been tested against measurement."], "values": {"unscreened_plasma_energy_of_free_electrons_eV": 3.97, "least_unscreened_plasma_energy_over_polarisations_eV": 3.21, "polarisation_of_plasmon_and_onset": "along c", "lowest_plasmon_eV": 12.66, "interband_onset_eV": null, "reflectance_percent": {"450 nm": 49, "550 nm": 56, "633 nm": 58, "650 nm": 58}, "permittivity_at_633_nm": {"ε1": -4.0, "ε2": 18}, "interband_ε2": {"0.5 eV": 36, "0.75 eV": 40, "1 eV": 35, "1.25 eV": 27, "1.5 eV": 22, "2 eV": 17, "3 eV": 8.0, "5 eV": 5.2}, "plasmonic_quality_−ε1/ε2_at_633_nm": 0.23, "colour_CIELAB": {"L*": 79, "a*": -1, "b*": 7, "C*": 7}, "sunlight_absorbed_by_an_opaque_piece_percent": 41, "daylight_through_a_10_nm_film_percent": 29, "width_of_hyperbolic_range_eV": 0.0, "absorption_of_a_small_sphere_in_water_um2_per_um3": {"400 to 700 nm": 23, "700 to 1350 nm": 6.0}, "mean_interband_ε2_from_800_to_2500_nm": 33}, "structure": {"cell": {"a": 5.251, "c": 6.927}, "sites": [["Ca", "1a", 0, 0, 0], ["Ca", "1b", 0, 0, 0.5], ["Mg", "2c", "1/3", "2/3", 0], ["Ni", "6i", 0.5, 0, 0.3123], ["B", "2d", "1/3", "2/3", 0.5]], "relaxed_in": "r²SCAN", "starting_structure": "a calculated one, made by putting other elements into a structure from the Materials Project or the Crystallography Open Database and relaxing it with the learned potential PET-OMat"}, "ground_state": {"method": "r²SCAN", "program": "dft", "energy_above_hull_meV_per_atom": 0, "magnetic_order": "none"}, "notes_on_the_results": {"notes": ["The free electrons' plasma energy is 3.97 eV (3.2 across c and 5.2 along c). The plasmon is given for light polarised along c, where the crystal conducts best. That polarisation's ε₁ first rises through zero at 1.63 eV, but with an ε₂ of 13 that is too damped to count as a plasmon. The lowest zero that is sharp, or has little loss, is the plasmon at 12.66 eV.", "For light polarised along c, the ε₂ of the transitions between bands is already over 1 at 0.3 eV, the lowest energy that is looked at, so no onset is given. A clear window, in which it stays under 1 just above the plasmon, is looked for only where the plasmon lies under 5 eV.", "At 633 nm, depending on the polarisation, it reflects 57% across c and 59% along c, a contrast of 2 points.", "The absorption of a small sphere of it in water has no strong, clear peak between 0.5 and 5 eV, but rises to 87 μm² per μm³ by 5 eV. The sphere's plasmon needs ε₁ near −3.5 and a small ε₂.", "From 6.75 eV to 7.39 eV, ε₁ is negative for one polarisation and positive for another, and that is the widest of several such stretches. But to count as hyperbolic it has to be larger in size than ε₂ in both, and no such range is 0.05 eV wide. Within that stretch it comes nearest at 7.28 eV, where ε is 0.17 + 3.7i across c and −0.36 + 2.4i along c."]}, "run_times": {"this_property": ["r²SCAN single point with independent-particle optics (12 atoms, 448 k-points, 171 bands, k·p interpolation between the k-points): 75 s on 4 vCPUs (AMD EPYC)."]}}